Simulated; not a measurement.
{"formula": "Mn3B7O13I", "space_group": "F-43c", "property": "phonon spectrum", "method": {"name": "harmonic phonons by finite displacements in r²SCAN+U", "program": "The DFT code for the forces and phonopy 4.13 for the interpolation, with our own scripts for the force constants and sums", "known_error": "In our tests of r²SCAN on magnetic insulators, mostly with a U, the highest optical frequency at Γ, without any longitudinal shift, was typically 1% from the measured one and at worst 35% (17 crystals), and the entropy, which lacks the spins' part, up to 22% too low (4)."}, "notes": ["The force constants are from frozen waves at 4 distinct wavevectors, on a superlattice that is at least 17 Å across.", "Its magnetic state has less symmetry than its space group, as has any distortion that comes with it, which can split modes, and where it makes two kinds of one named point, the softer is listed.", "The LO–TO splitting is from Born charges and ε∞ found by perturbation theory with PBEsol+U, on the crystal as relaxed in PBEsol+U, with a U of 3.9 eV on Mn, so the longitudinal modes and the highest frequency are less sure than the rest.", "The sums over the modes are given whether or not the crystal survives to each temperature, and leave out anharmonicity, thermal expansion and the spins' part.", "An instability between the calculated wavevectors could be missed, as could a weak one to a uniform strain.", "The Debye temperature is that of a Debye spectrum with the same mean frequency, and can lie far from the usual one, which rests on the sound waves.", "The dispersion's lines are in the reciprocal axes of the conventional cell, and run from Γ up to the wave that doubles the primitive cell. A point with * is interpolated, which is least sure for the lowest branches, and can make a real mode imaginary. At ζ = 0 the longitudinal modes have their shift for that direction. The moments make some equivalent directions unlike. Each line is only one of those, and its indices don't say which. Only the lowest and the highest modes are listed, and … stands for the rest.", "The values leave out spin–orbit coupling.", "The remaining notes are on the crystal's structure and ground state.", "In our tests on oxides of divalent Mn or Ni, the gap in r²SCAN with a U was mostly too narrow, by up to 1.8 eV.", "r²SCAN+U can choose the wrong magnetic order, or give one to a crystal that really has none."], "structure": {"cell": {"a": 12.321}, "sites": [["Mn", "24c", 0, 0.25, 0.25], ["B", "24d", 0.25, 0, 0], ["B", "32e", 0.0794, 0.0794, 0.0794], ["O", "8a", 0, 0, 0], ["O", "96h", 0.022, 0.0938, 0.1798], ["I", "8b", 0.25, 0.25, 0.25]], "relaxed_in": "r²SCAN+U (U = 1.7 eV on Mn)", "starting_structure": "a calculated one from the Materials Project"}, "values": {"has_imaginary_modes": false, "highest_frequency_cm-1": 1256, "optical_frequencies_at_gamma_cm-1": [71, 71, 72, 87, 87, 88, 91, 91, 99, 99, 100, 158, 158, 158, 165, 171, 171, 171, 188, 188, 188, 192, 192, 192, 214, 214, 214, 223, 223, 237, 237, 237, 278, 278, 278, 323, 323, 324, 326, 326, 326, 348, 359, 359, 359, 362, 387, 387, 387, 411, 411, 422, 422, 422, 457, 457, 461, 461, 461, 471, 471, 471, 495, 495, 495, 544, 544, 544, 559, 559, 559, 595, 595, 595, 606, 615, 615, 617, 617, 617, 624, 668, 668, 668, 672, 672, 672, 716, 742, 742, 794, 794, 794, 794, 794, 794, 856, 856, 867, 867, 867, 893, 930, 942, 942, 942, 948, 948, 948, 948, 948, 948, 952, 952, 952, 958, 958, 1039, 1039, 1039, 1051, 1051, 1051, 1056, 1070, 1070, 1070, 1120, 1120, 1120, 1127, 1127, 1155, 1155, 1155, 1172, 1210, 1210, 1221, 1221, 1221], "frequencies_at_zone_boundary_cm-1": {"X": [64, 64, 68, 85, 86, 88, 89, 89, 92, 97, 115, 115, 115, 122, 123, 136, 137, 137, 168, 188, 188, 194, 198, 204, 210, 210, 224, 225, 239, 250, 250, 254, 264, 264, 269, 271, 280, 280, 283, 297, 297, 307, 317, 321, 321, 330, 348, 348, 351, 383, 383, 385, 393, 414, 420, 426, 426, 434, 434, 445, 472, 472, 474, 491, 498, 499, 500, 509, 533, 533, 537, 546, 550, 550, 552, 567, 605, 605, 614, 617, 618, 624, 632, 632, 646, 653, 653, 714, 714, 730, 752, 757, 768, 769, 778, 778, 806, 806, 833, 842, 846, 847, 848, 863, 880, 923, 932, 932, 946, 947, 947, 949, 950, 950, 951, 951, 954, 954, 955, 985, 1028, 1036, 1036, 1065, 1065, 1089, 1094, 1094, 1097, 1106, 1106, 1106, 1125, 1132, 1146, 1159, 1159, 1165, 1179, 1197, 1197, 1211, 1211, 1256], "L": [73, 73, 73, 73, 86, 86, 89, 89, 90, 90, 126, 126, 129, 129, 129, 129, 167, 167, 167, 167, 177, 177, 191, 191, 211, 211, 211, 211, 219, 219, 253, 253, 262, 262, 262, 262, 288, 288, 288, 288, 313, 313, 327, 327, 331, 331, 331, 331, 389, 389, 389, 389, 395, 395, 429, 429, 447, 447, 447, 447, 467, 467, 467, 467, 495, 495, 516, 516, 516, 516, 556, 556, 562, 562, 562, 562, 607, 607, 612, 612, 612, 612, 627, 627, 655, 655, 693, 693, 693, 693, 767, 767, 770, 770, 770, 770, 819, 819, 819, 819, 832, 832, 900, 900, 900, 900, 904, 904, 947, 947, 947, 947, 948, 948, 954, 954, 954, 954, 989, 989, 1040, 1040, 1046, 1046, 1046, 1046, 1103, 1103, 1103, 1103, 1103, 1103, 1139, 1139, 1148, 1148, 1148, 1148, 1209, 1209, 1209, 1209, 1216, 1216]}, "dispersion_cm-1": {"(ζ, 0, 0)": {"ζ = 0": [0, 0, 0, 71, 71, 76, 87, 87, 87, 91, 91, 99, 100, 101, 158, 158, 158, 165, 171, 171, 172, 188, 188, "…", 1155, 1155, 1172, 1210, 1210, 1212, 1221, 1221, 1221], "ζ = 1/2*": [52, 53, 75, 75, 78, 79, 88, 88, 90, 93, 101, 101, 104, 141, 141, 145, "…", 1179, 1204, 1214, 1216, 1216, 1243], "ζ = 1": [64, 64, 68, 85, 86, 88, 89, 89, 92, 97, 115, 115, 115, 122, 123, 136, 137, 137, "…", 1179, 1197, 1197, 1211, 1211, 1256]}, "(ζ, ζ, 0)": {"ζ = 0": [0, 0, 0, 71, 72, 76, 87, 87, 87, 91, 91, 99, 100, 101, 158, 158, 158, 165, 171, 171, 172, 188, 188, "…", 1155, 1155, 1172, 1210, 1210, 1212, 1221, 1221, 1221], "ζ = 1/2*": [64, 70, 75, 80, 83, 87, 88, 89, 91, 94, 109, 113, 122, 134, 142, "…", 1187, 1203, 1208, 1210, 1227, 1227], "ζ = 1": [64, 64, 68, 85, 86, 88, 89, 89, 92, 97, 115, 115, 115, 122, 123, 136, 137, 137, "…", 1179, 1197, 1197, 1211, 1211, 1256]}, "(ζ, ζ, ζ)": {"ζ = 0": [0, 0, 0, 71, 72, 76, 87, 87, 87, 91, 91, 99, 100, 101, 158, 158, 158, 165, 171, 171, 172, 188, 188, "…", 1155, 1155, 1172, 1210, 1210, 1212, 1221, 1221, 1221], "ζ = 1/4*": [52, 52, 72, 77, 78, 84, 84, 88, 91, 92, 100, 104, 105, 121, 150, 150, 152, 167, "…", 1164, 1209, 1209, 1214, 1216, 1216, 1219], "ζ = 1/2": [73, 73, 73, 73, 86, 86, 89, 89, 90, 90, 126, 126, 129, 129, 129, 129, 167, 167, 167, 167, 177, 177, 191, 191, 211, 211, 211, 211, 219, 219, "…", 1103, 1103, 1103, 1103, 1139, 1139, 1148, 1148, 1148, 1148, 1209, 1209, 1209, 1209, 1216, 1216]}}, "density_of_states": {"bin_width_cm-1": 100, "percent_of_modes": [7, 10, 11, 9, 10, 7, 8, 5, 6, 10, 6, 8, 3]}, "mean_frequency_cm-1": 592, "mean_frequency_by_element_cm-1": {"Mn": 175, "B": 836, "O": 596, "I": 89}, "debye_temperature_of_the_mean_frequency_K": 1136, "widest_gap_cm-1": 6, "branch_groups": [{"branches": 120, "range_cm-1": [0, 1022], "kinetic_energy_percent": {"O": 59, "B": 21, "Mn": 15}}, {"branches": 24, "range_cm-1": [1028, 1256], "kinetic_energy_percent": {"B": 71, "O": 29}}], "zero_point_energy_meV_per_atom": 110.2, "vibrational_free_energy_meV_per_atom": {"50 K": 110, "100 K": 109, "200 K": 103, "298 K": 93, "600 K": 33, "1000 K": -96}, "vibrational_entropy_J_per_K_mol_atoms": {"50 K": 0.9, "100 K": 3.1, "200 K": 8.1, "298 K": 12.8, "600 K": 25.0, "1000 K": 36.2}, "isochoric_heat_capacity_J_per_K_mol_atoms": {"50 K": 1.9, "100 K": 4.8, "200 K": 9.9, "298 K": 13.9, "600 K": 20.4, "1000 K": 23.1}, "isochoric_specific_heat_at_298_K_J_per_g_K": 0.58, "mean_on_site_force_constant_N_per_m": {"Mn": 133, "B": 512, "O": 410, "I": 64}, "rms_displacement_along_one_axis_at_298_K_Å": {"Mn": 0.095, "B": 0.067, "O": 0.066, "I": 0.09}, "rms_displacement_along_one_axis_at_0_K_Å": {"Mn": 0.047, "B": 0.051, "O": 0.049, "I": 0.039}}, "ground_state": {"method": "r²SCAN+U", "program": "dft", "energy_above_hull_meV_per_atom": 0, "magnetic_order": "antiferromagnetic"}, "notes_on_the_results": {"notes": ["The optical frequencies at Γ are without the shift of the longitudinal modes, which takes none above the highest.", "The zone's boundary is listed only where a wave doubles the cell. The softest mode there has 74% of its kinetic energy on Mn and 24% on I, and moves the atoms mostly across the wavevector. Mn moves furthest.", "The forces are those of its calculated antiferromagnetic order at 0 K."]}, "run_times": {"this_property": ["r²SCAN+U single point, 219 runs (spin-polarised): from 22 s (48 atoms, 32 k-points) to 96 s (96 atoms, 16 k-points) on 16 vCPUs (AMD EPYC), summing to 3.7 h.", "PBEsol+U single point, 2 runs (48 atoms, spin-polarised): 15 s (3×3×3 k-mesh) and 44 s (5×5×5 k-mesh) on 16 vCPUs (AMD EPYC).", "PBEsol+U relaxation (48 atoms, 3×3×3 k-mesh, spin-polarised, 6 steps): 25 s on 16 vCPUs (AMD EPYC).", "PBEsol+U single point with band energies, 2 runs (48 atoms, 5×5×5 k-mesh, spin-polarised): 69 s (bands at 31 k-points) and 85 s (bands at 43 k-points) on 16 vCPUs (AMD EPYC).", "PBEsol+U DFPT permittivity and Born charges with their ground state (48 atoms, 3×3×3 k-mesh, further k-points of its own for the field's response, spin-polarised): 2.9 min on 16 vCPUs (AMD EPYC).", "phonopy, phonon spectrum and thermal properties from given force constants (48 atoms): 22 s on 4 vCPUs (AMD EPYC).", "phonopy, phonon density of states from given force constants (48 atoms): 9 s on 4 vCPUs (AMD EPYC).", "phonopy, phonon dispersion from given force constants (48 atoms): 3 s on 4 vCPUs (AMD EPYC).", "Together these used 61 vCPU-hours."]}}